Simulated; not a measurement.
{"material": "amorphous Zn₆₉Ga₂₂In₉ oxide", "nominal_atomic_percent": {"Ga": 10.21, "In": 4.18, "O": 53.6, "Zn": 32.02}, "how_its_cells_were_made": "The learned potential PET-MAD-S 1.6 cooled 6 melts of about 98 atoms (starting temperature 2700 to 3100 K) at 58 to 68 K/ps, with its pressure corrected to DFT's, to 45% of their starting temperature, and then to 300 K in a few ps. VASP, in r²SCAN+rVV10 without spin, then relaxed each glass's atoms and volume at 0 K. Springs kept the hot anions from pairing. So fast a quench leaves more disorder than a real glass has, and the composition may really crystallise or unmix.", "cell": "Number 2 of 6. One cell's values scatter about the glass's.", "atoms_in_the_cell": {"Ga": 10, "In": 4, "O": 52, "Zn": 31}, "structure": {"method": "A learned potential's quench, last relaxed in r²SCAN+rVV10 by our DFT code.", "cubic_cell_side_angstrom": 10.666, "positions_angstrom": {"Ga": [[1.93, 7.28, 7.52], [10.24, 0.22, 10.51], [5.36, 5.05, 4.3], [5.55, 9.04, 1.99], [9.34, 4.14, 8.32], [3.39, 3.73, 2.27], [1.48, 1.73, 1.56], [3.7, 0.4, 3.61], [6.36, 6.8, 9.29], [4.34, 8.19, 5.13]], "In": [[6.0, 1.97, 0.82], [0.37, 3.33, 3.78], [10.09, 10.01, 7.68], [0.56, 9.79, 2.63]], "O": [[7.7, 3.41, 8.33], [1.03, 7.83, 1.61], [0.1, 3.01, 7.88], [3.22, 1.69, 2.37], [1.55, 10.61, 0.99], [4.81, 1.38, 4.67], [1.51, 3.58, 2.03], [9.17, 5.58, 2.19], [4.65, 6.56, 8.76], [2.77, 1.95, 9.94], [9.91, 5.47, 7.14], [9.39, 10.08, 1.28], [8.0, 0.02, 4.17], [4.87, 3.54, 1.16], [6.76, 4.33, 5.28], [4.63, 3.52, 7.21], [5.91, 10.63, 1.13], [7.2, 8.27, 1.92], [0.06, 1.99, 0.16], [9.11, 3.06, 4.38], [7.38, 6.7, 7.77], [5.47, 9.37, 6.25], [3.08, 1.14, 7.06], [4.75, 9.43, 3.63], [4.25, 8.18, 1.02], [2.39, 5.64, 6.71], [0.34, 7.93, 6.82], [0.67, 9.88, 9.34], [2.85, 7.48, 4.11], [0.09, 1.29, 2.88], [2.97, 8.49, 6.52], [3.77, 4.16, 4.19], [3.61, 5.58, 1.92], [5.13, 6.5, 5.49], [5.79, 1.43, 9.42], [9.38, 7.63, 9.96], [10.41, 0.45, 6.02], [1.94, 7.18, 9.31], [6.46, 5.3, 2.86], [2.08, 10.41, 4.28], [8.57, 8.94, 6.84], [10.5, 8.43, 4.03], [3.85, 9.65, 9.15], [7.91, 2.47, 1.69], [7.25, 1.32, 6.58], [6.69, 8.7, 9.48], [9.73, 4.58, 10.06], [8.87, 0.25, 9.23], [8.3, 7.05, 4.78], [1.66, 2.95, 5.38], [0.59, 5.47, 4.28], [6.86, 5.87, 0.06]], "Zn": [[0.04, 6.62, 2.74], [3.87, 10.09, 7.25], [2.47, 10.65, 9.96], [8.11, 8.89, 0.27], [6.81, 8.79, 7.49], [2.51, 5.66, 4.66], [6.55, 3.16, 6.77], [9.3, 7.21, 8.0], [4.11, 2.17, 8.56], [8.85, 1.45, 5.44], [4.28, 5.41, 7.32], [6.28, 0.26, 5.21], [2.89, 7.33, 2.11], [5.52, 10.19, 9.91], [7.59, 1.46, 8.54], [1.52, 1.03, 5.84], [8.75, 0.87, 2.59], [3.67, 7.79, 9.9], [3.71, 2.65, 5.65], [1.19, 2.59, 9.28], [0.59, 7.98, 10.37], [10.08, 6.54, 5.46], [9.25, 3.22, 0.57], [7.76, 6.8, 2.93], [1.0, 4.25, 6.72], [7.91, 4.02, 3.28], [1.49, 8.68, 5.12], [5.37, 5.46, 1.15], [8.76, 9.03, 4.85], [8.79, 6.0, 0.3], [7.17, 6.09, 6.01]]}}, "density": {"method": "The volume that VASP's r²SCAN+rVV10 gave after the learned potential's quench.", "known_error": "It was 4% from the measured density (root mean square) in 45 oxide glasses and dense films.", "g_per_cm3": 5.49}, "thermal_conductivity": {"method": "Calculated by the harmonic theory of Allen and Feldman, in r²SCAN+rVV10 without spin, by our plane-wave PAW DFT code. That relaxed the cell's atoms again at its volume, to 0.003 eV/Å, and found its force constants by perturbation theory, at 500 eV and Γ. They were interpolated to 4×4×4 wavevectors, with the long-ranged forces of the Born charges. A mode's diffusivity sums its couplings to the others by the heat flux, and we gave that sum's delta function a Gaussian's standard deviation of 0.98 meV, which is four spacings of the lower half of the modes. The modes have Bose–Einstein statistics, and the structure is frozen at every temperature. Anharmonicity, the long free paths of sound waves, any electrons' heat and a film's interfaces are left out.", "known_error": "It usually reads low, and it failed its check on films. For about 55 bulk oxide glasses at room temperature, it gave a median 0.8 of the measured value, and 0.65 to 1.1 for eight in ten. About a quarter of those were measured as diffusivities, which we multiplied by our own heat capacities. For 19 oxide and nitride films the median was 0.8 too, but that range was 0.5 to 1.6, and it predicted the changes between one laboratory's films no better than assuming none. In–Zn and In–Ga–Zn oxides read 0.45 to 0.75, and no oxide of Hf or Zr could be checked. Other temperatures are nearly unchecked, and the cold values can be much lower still, as Si₃N₄'s was at 100 K.", "at_300_k_w_per_m_k": 0.736, "along_x_y_and_z_at_300_k_w_per_m_k": [0.758, 0.728, 0.722], "by_temperature_w_per_m_k": {"100 K": 0.456, "150 K": 0.573, "200 K": 0.65, "250 K": 0.701, "300 K": 0.736, "400 K": 0.778, "500 K": 0.801, "600 K": 0.814}}, "dielectric_response": {"method": "Perturbation theory in r²SCAN+rVV10 by our DFT code, on a shifted 2×2×2 mesh, with the ions' part from the harmonic modes at Γ. One soft mode can dominate that part in a cell.", "known_error": "These weren't themselves checked against measurements. In 356 oxide cells both constants were a median 2% above those of a method in VASP, whose static constant erred by about 25% against measured oxides. That one was 1.6 to 1.8 times too high for five of nine films with much La or Zr, and only 0.4 to 0.6 of the four highest measured constants, those of Nb₂O₅, SrTa₂O₆, LaLuO₃ and a bismuth borate.", "electronic_dielectric_constant": 4.04, "static_dielectric_constant": 12.4, "mean_born_charges_e": {"Ga": 2.81, "In": 3.08, "O": -2.02, "Zn": 2.09}}, "run_times": ["r²SCAN+rVV10 relaxation, perturbation theory with a field and Allen–Feldman sums in our DFT code (97 atoms): 666 s on 16 vCPUs (AMD EPYC)."]}